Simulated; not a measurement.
{"formula": "BiRuTe", "space_group": "P2_1/c", "property": "Mössbauer parameters", "of": {"nucleus": "99Ru"}, "method": {"name": "r²SCAN", "program": "dft", "known_error": "In our tests its isomer shifts missed 11 measured ones by 0.06 mm/s on average, of a range of 1.9."}, "notes": ["The parameters are for atoms at rest. Velocities are for the γ ray of 89.4 keV. The coupling is eQVzz, for the excited level's tabulated quadrupole moment Q of +231 mb (Stone, IAEA, INDC(NDS)-0833, 2021).", "The isomer shift is against Ru metal, from the density at the nucleus by a straight line that is fitted to the measured shifts of 11 sites. Four of those are complex ions, which we calculated in salts of our own choice. We haven't compared this nucleus's calculated couplings with measured ones.", "Spin–orbit coupling is left out, which can move the gradients at and beside Bi and Te. In our tests it moved some heavy elements' by next to nothing, and Bi's in Bi₂Se₃ by over half.", "The remaining notes are on the crystal's structure and ground state.", "Without spin–orbit coupling, the gap in r²SCAN of a compound of Pb, Bi or Po can be far wider than the real one, as it is in PbTe and Bi₂Te₃."], "structure": {"cell": {"a": 6.806, "b": 6.679, "c": 6.845, "beta": 114.38}, "sites": [["Bi", "4e", 0.1407, 0.143, 0.3797], ["Ru", "4e", 0.286, 0.5067, 0.2963], ["Te", "4e", 0.349, 0.6363, 0.6758]], "relaxed_in": "r²SCAN", "starting_structure": "a calculated one, made by putting other elements into a structure from the Materials Project or the Crystallography Open Database and relaxing it with the learned potential PET-OMat"}, "values": {"sites": {"Ru": {"isomer_shift_mm_per_s": -0.6, "quadrupole_coupling_mm_per_s": -0.41, "Vzz_1e21_V_per_m2": -5.3, "asymmetry": 0.23, "Vzz_axis": "towards a neighbouring Te"}}}, "ground_state": {"method": "r²SCAN", "program": "dft", "energy_above_hull_meV_per_atom": 0, "magnetic_order": "none"}, "notes_on_the_results": {"notes": ["By Löwdin's projections, Ru's d orbitals hold 7.58 electrons, and dxy + dx²−y² − (dxz + dyz)/2 − dz² is −0.17, with z along the axis of Vzz. These counts move charge from anions to cations, so they compare only between sites with like neighbours, and to about 0.03 electron. A positive imbalance makes Vzz more positive, but uneven p orbitals, which aren't counted, often outweigh it."]}, "run_times": {"this_property": ["r²SCAN single point with electric field gradients (12 atoms, 150 k-points): 21 s on 4 vCPUs (AMD EPYC).", "r²SCAN single point (12 atoms, 150 k-points): 27 s on 4 vCPUs (AMD EPYC).", "Together these used 3.2 vCPU-minutes."]}}